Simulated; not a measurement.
{"formula": "AgCu2PSe4", "space_group": "I-42m", "property": "relaxed structure and formation energy", "method": {"name": "r²SCAN", "program": "dft", "known_error": "On compounds other than oxides and halides in our tests, it missed measured formation enthalpies by 0.06 eV per atom and volumes by 1.6% on average. Its competing phases and elements may have used any of our builds. Put on one zero, their energies agreed within 0.13 meV per atom in nine of ten, but about one magnetic run in fifty ended in another state."}, "notes": ["A learned potential took the relaxation's first steps, and DFT finished it. No distortion of lower symmetry was looked for, except any that an order of spins or orbitals brings, so the crystal may be unstable against one.", "The hull is built from a list of measured and predicted phases of these elements, in the same method. Most of those were relaxed by a learned potential and then loosely by DFT, which in a few left the potential's cell as it was.", "In our tests the cohesive energies of 22 transition metals missed by 0.4 eV per atom on average, and a compound carries its elements' errors in proportion.", "The formation energy is relative to fcc Ag, fcc Cu, black P (measured enthalpies usually start from red P or else from white P, which lies higher) and trigonal Se.", "Our list of phases has no other structure of this formula, so none was compared.", "r²SCAN puts Cu's and Ag's filled d levels too high, so such a compound's gap is typically 0.6 to 1.1 eV too narrow, and can close."], "caution": "Some of these results are doubtful; see the notes after them.", "values": {"formation_energy_eV_per_atom": -0.194, "energy_above_hull_meV_per_atom": 0, "cohesive_energy_eV_per_atom": 3.21, "band_gap_eV": 0.53, "gap_is_direct": true, "least_direct_gap_eV": 0.53, "density_g_per_cm3": 5.55, "volume_Å3_per_atom": 21.75, "magnetic_order": "none", "dimensions_of_bonding": 3, "is_polar": false, "nearest_neighbours_Å": {"P–Se": 2.26, "Cu–Se": 2.4, "Ag–Se": 2.65}, "neighbours": {"Ag": "4 Se at 2.65 Å [AgSe₄ tetrahedron, angles 105 to 118°]", "Cu": "4 Se at 2.40 Å [CuSe₄ tetrahedron, angles 105 to 118°]", "P": "4 Se at 2.26 Å", "Se": "1 P at 2.26 Å, 2 Cu at 2.40 Å and 1 Ag at 2.65 Å"}, "shortest_distances_of_other_pairs_Å": {"Ag–Cu": 3.89}, "lowest_mixture_of_other_formulas": [{"formula": "Cu3PSe4", "space_group": "Pmn2_1", "share_of_atoms": 0.5, "formation_energy_eV_per_atom": -0.206, "structure_is_from": "the Materials Project"}, {"formula": "Ag2PSe3", "space_group": "P2_12_12_1", "share_of_atoms": 0.375, "formation_energy_eV_per_atom": -0.174, "structure_is_from": "the Materials Project"}, {"formula": "CuSe", "space_group": "P-3m1", "share_of_atoms": 0.125, "formation_energy_eV_per_atom": -0.203, "structure_is_from": "our own calculations"}], "energy_above_that_mixture_meV_per_atom": 0}, "structure": {"cell": {"a": 5.788, "c": 10.389}, "sites": [["Ag", "2a", 0, 0, 0], ["Cu", "4d", 0, 0.5, 0.25], ["P", "2b", 0, 0, 0.5], ["Se", "8i", 0.2214, 0.2214, 0.3693]], "relaxed_in": "r²SCAN", "before_relaxation": {"source": "a calculated one from the Alexandria database", "space_group": "I-42m", "cell": {"a": 5.829, "c": 10.579}, "sites": [["Ag", "2a", 0, 0, 0], ["Cu", "4d", 0, 0.5, 0.25], ["P", "2b", 0, 0, 0.5], ["Se", "8i", 0.2227, 0.2227, 0.3691]]}}, "notes_on_the_results": {"notes": ["With a gap as narrow as this crystal's, r²SCAN can put the wrong valley lowest, as it does in Ge.", "Through its 4 Se, Ag shares corners with 8 Cu and 4 P. Through its 4 Se, Cu shares corners with 4 Ag, 4 Cu (Cu–Se–Cu 117°) and 4 P. Through its 4 Se, P shares corners with 4 Ag and 8 Cu.", "The relaxed crystal is itself among the listed phases, one from Alexandria.", "No moments survive from a start with parallel spins.", "The band gap is direct, at Γ."]}, "run_times": {"relaxation_and_ground_state": ["The learned potential PET-MAD, first guess at the structure, which DFT may not use (8 atoms): 11 s on 4 vCPUs (AMD EPYC).", "r²SCAN single point, 3 runs (8 atoms): from 13 s (75 k-points, spin-polarised) to 14 s (245 k-points) on 4 vCPUs (AMD EPYC), summing to 40 s.", "r²SCAN relaxation (8 atoms, 5×5×5 k-mesh, 4 steps): 14 s on 4 vCPUs (AMD EPYC).", "r²SCAN single point with band energies, 2 runs (8 atoms, 147 k-points): 10 s (bands at 3 k-points) and 27 s (bands at 94 k-points) on 4 vCPUs (AMD EPYC).", "Together these used 6.8 vCPU-minutes."]}}